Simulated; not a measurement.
{"formula": "AgAuTe4", "space_group": "P2/c", "property": "Seebeck coefficient against doping and temperature", "of": {"carriers": "electrons"}, "method": {"name": "Boltzmann equation at a constant relaxation time, on r²SCAN's bands with spin–orbit coupling and without rVV10", "program": "The DFT code and BoltzTraP2 26.3.1", "known_error": "In our tests on six undoped semimetals at 300 K, it had the wrong sign in four, and missed the measured coefficients by 9 to 177 μV/K. In later tests with the DFT code on ScAs and WSi₂, whose bands overlap by over 1 eV, it had the right signs, and missed their small coefficients by up to 7 μV/K. Our only test on a doped crystal whose bands overlap by over 0.1 eV in r²SCAN was Cu₃SbSe₄, which is really a semiconductor, and there it missed measured coefficients by up to 340 μV/K."}, "notes": ["BoltzTraP2 interpolated the bands from 751 k-points that symmetry leaves distinct, and misses further points near the edges by about 5 meV.", "Each mass is that of one parabolic band with as many electrons and the same conductivity or Seebeck coefficient. Those are of the electrons alone, and count the undoped crystal's own among them.", "The values without an axis are for grains of all orientations side by side. In so low a symmetry the axes are the conductivity's principal ones, which are found anew at each doping and temperature.", "While one sign of carrier conducts, the coefficient depends on how the relaxation time changes with energy, and not on its length. The second set of values has scattering in proportion to the density of states, which in doped crystals missed measurements by more, nearly always falling short, and sometimes had the wrong sign. Among undoped semimetals it had the measured sign in CoSi, NbP, NbAs, TaAs and ScAs, but on r²SCAN's bands not in Fe₂VAl.", "Doping only moves the Fermi level in the static crystal's bands, which is crude at 10²¹ per cm³. Phonon drag and polarons are left out, and whether the crystal can be so doped or so heated isn't calculated.", "The remaining notes are on the crystal's structure and ground state.", "r²SCAN+rVV10 puts Cu's and Ag's filled d levels too high, so such a compound's gap is typically 0.6 to 1.1 eV too narrow, and can close."], "caution": "Some of these results are doubtful; see the notes after them.", "structure": {"cell": {"a": 8.928, "b": 4.51, "c": 10.204, "beta": 124.06}, "sites": [["Ag", "2e", 0, 0.0196, 0.25], ["Au", "2b", 0.5, 0.5, 0], ["Te", "4g", 0.2036, 0.4686, 0.2046], ["Te", "4g", 0.3071, 0.0992, 0.0453]], "relaxed_in": "r²SCAN+rVV10", "starting_structure": "a measured one from the Crystallography Open Database"}, "values": {"net_doping_per_cm3": [1e+18, 1e+19, 1e+20, 1e+21], "seebeck_coefficient_microvolt_per_K": {"300 K": [2, -9, -67, -39], "600 K": [-7, -17, -87, -71], "900 K": [-10, -15, -62, -93]}, "seebeck_coefficient_with_scattering_by_density_of_states_microvolt_per_K": {"300 K": [-29, -33, -10, -2], "600 K": [-27, -27, -22, -5], "900 K": [-18, -18, -19, -7]}, "seebeck_coefficient_by_axis_microvolt_per_K": {"best conducting": {"300 K": [-23, -35, -69, -38], "600 K": [-34, -47, -108, -71], "900 K": [-29, -37, -91, -95]}, "second": {"300 K": [23, 17, -60, -36], "600 K": [11, 8, -56, -70], "900 K": [-1, -3, -33, -93]}, "third": {"300 K": [20, 4, -76, -43], "600 K": [18, 7, -89, -72], "900 K": [20, 13, -45, -91]}}, "conductivity_over_relaxation_time_1e18_per_ohm_m_s": {"300 K": [6.5, 6.6, 11, 63], "600 K": [11, 11, 13, 59], "900 K": [17, 17, 18, 55]}, "conductivity_over_relaxation_time_by_axis_1e18_per_ohm_m_s": {"best conducting": {"300 K": [8.5, 8.8, 17, 100], "600 K": [14, 14, 19, 93], "900 K": [23, 23, 26, 86]}, "second": {"300 K": [7.9, 7.7, 11, 48], "600 K": [12, 12, 13, 47], "900 K": [18, 18, 18, 45]}, "third": {"300 K": [3.2, 3.2, 5.6, 41], "600 K": [6.0, 6.0, 7.2, 38], "900 K": [11, 11, 11, 34]}}, "undoped_seebeck_coefficient_microvolt_per_K": {"300 K": 4, "600 K": -6, "900 K": -9}, "undoped_seebeck_coefficient_with_scattering_by_density_of_states_microvolt_per_K": {"300 K": -28, "600 K": -27, "900 K": -18}, "undoped_seebeck_coefficient_by_axis_microvolt_per_K": {"best conducting": {"300 K": -21, "600 K": -33, "900 K": -29}, "second": {"300 K": 23, "600 K": 11, "900 K": -1}, "third": {"300 K": 21, "600 K": 20, "900 K": 20}}, "undoped_conductivity_over_relaxation_time_1e18_per_ohm_m_s": {"300 K": 6.5, "600 K": 11, "900 K": 17}, "undoped_conductivity_over_relaxation_time_by_axis_1e18_per_ohm_m_s": {"best conducting": {"300 K": 8.5, "600 K": 14, "900 K": 23}, "second": {"300 K": 7.9, "600 K": 12, "900 K": 18}, "third": {"300 K": 3.2, "600 K": 6.0, "900 K": 11}}, "undoped_carriers_of_each_sign_per_cm3": {"300 K": 2.9e+19, "600 K": 5.9e+19, "900 K": 1.2e+20}, "fermi_level_above_the_conduction_band_bottom_eV": {"300 K": [0.11, 0.12, 0.2, 0.42], "600 K": [0.12, 0.13, 0.18, 0.41], "900 K": [0.13, 0.13, 0.17, 0.38]}, "conductivity_mass_in_electron_masses": {"300 K": [0.22, 0.22, 0.26, 0.45], "600 K": [0.27, 0.28, 0.3, 0.48], "900 K": [0.35, 0.35, 0.37, 0.52]}, "seebeck_mass_in_electron_masses": {"300 K": [0.39, 0.4, 0.56, 1.3], "600 K": [0.6, 0.61, 0.73, 1.2], "900 K": [0.84, 0.84, 0.9, 1.2]}, "highest_power_factor_over_relaxation_time_1e10_W_per_m_K2_s": {"300 K": 11, "600 K": 33, "900 K": 49}, "doping_at_that_power_factor_per_cm3": {"300 K": 4e+20, "600 K": 6e+20, "900 K": 8e+20}, "seebeck_coefficient_at_that_power_factor_microvolt_per_K": {"300 K": -60, "600 K": -91, "900 K": -102}, "with_a_coefficient_of_at_least_100_microvolt_per_K": {"highest_power_factor_over_relaxation_time_1e10_W_per_m_K2_s": {"600 K": 32}, "doping_at_that_power_factor_per_cm3": {"600 K": 4e+20}, "seebeck_coefficient_at_that_power_factor_microvolt_per_K": {"600 K": -100}}, "overlap_of_these_bands_eV": 0.16}, "ground_state": {"method": "r²SCAN+rVV10", "program": "dft", "energy_above_hull_meV_per_atom": 0, "magnetic_order": "none"}, "notes_on_the_results": {"notes": ["The undoped crystal's own electrons and holes change the coefficient by 10 μV/K or more up to 10¹⁹ per cm³ at 300 K, up to 10²⁰ at 600 K and up to 10²⁰ at 900 K, and the second set's often at heavier doping and lower temperature too. Those values, of which some even have their sign reversed, hang on the overlap, and on giving electrons and holes the same relaxation time. r²SCAN can close a real gap. HSE06 gives these bands a gap of 0.05 eV.", "The bands have an overlap of 0.16 eV, against an overlap of 0.20 eV without spin–orbit coupling. A narrow gap or an overlap can change much with the method, and these results with it.", "Within 0.3 eV of their bottom, the conduction bands have minima at the zone-boundary point k = (0, 0.5, 0) (one valley), at the zone-boundary point k = (0, 0.5, 0) (one valley, 0.23 eV higher) and at a point near k = (0.27, 0.2, −0.4) (4 valleys, 0.25 eV higher). Here k is in the reciprocal axes of the conventional cell. Valleys with a barrier of under 15 meV between them count as one.", "If the real crystal has a gap, even HSE06 may leave it too narrow or closed, since the structure was relaxed without one, which can move the bonds that set it.", "The undoped values hang on the overlap, and the coefficient above all on the assumption that electrons and holes have the same relaxation time. At 300 K the two sets disagree even in its sign, so the bands alone don't settle it.", "The highest power factor is sought among the dopings of 10¹⁷ to 10²¹ per cm³ that give the coefficient the carriers' own sign, and leave the Fermi level within 0.5 eV of the overlap. At 300 and 600 K its coefficient is under 100 μV/K in size, so the carriers' own conduction of heat would leave a poor thermoelectric."]}, "run_times": {"this_property": ["r²SCAN single point (12 atoms, 32 k-points): 14 s on 4 vCPUs (AMD EPYC).", "r²SCAN single point (12 atoms, 270 k-points): 15 s on 16 vCPUs (AMD EPYC).", "r²SCAN single point with band energies, 3 runs (12 atoms, 144 k-points): from 13 s (bands at 22 k-points) to 26 s (bands at 213 k-points) on 16 vCPUs (AMD EPYC), summing to 55 s.", "r²SCAN+SOC single point with band energies, 7 runs (12 atoms, 144 k-points): from 61 s (bands at 39 k-points) to 1.8 min (bands at 130 k-points) on 16 vCPUs (AMD EPYC), summing to 10 min.", "BoltzTraP2, band interpolation and Boltzmann transport (12 atoms, 10 bands, 751 irreducible k-points): 16 s on 4 vCPUs (AMD EPYC).", "BoltzTraP2, band interpolation and search for valleys (12 atoms, 10 bands, 751 irreducible k-points): 14 s on 4 vCPUs (AMD EPYC).", "Together these used 3.1 vCPU-hours."]}}